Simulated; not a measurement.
{"formula": "Ca4Ag5Zn2", "space_group": "P2/m", "property": "Bader charges", "method": {"name": "r²SCAN, with Bader's analysis of the density", "program": "our DFT code", "known_error": "In our tests on over 100 crystals, our DFT code's and VASP's mean charges of an element differed by 0.01 e in the median, and by about 0.3 e at most, in perchlorates, where our DFT code's match a calculation with all the electrons."}, "notes": ["Sites are numbered by element in the order of the structure's list, and are given only where an element's atoms differ by 0.05 e or more.", "A Bader charge is not an oxidation state: in a salt it's usually smaller, and in an alloy it also counts how the atoms share the space.", "Our own script averages the atoms' charges, and gives any maximum of the density on a bond between two like atoms of a non-metal or metalloid to those atoms.", "Electrons between the atoms, as in an electride, count as an atom's unless the density has a maximum there."], "structure": {"cell": {"a": 7.22, "b": 4.272, "c": 8.392, "beta": 90.78}, "sites": [["Ca", "2m", 0.2451, 0, 0.6132], ["Ca", "2m", 0.2734, 0, 0.1288], ["Ag", "1b", 0, 0.5, 0], ["Ag", "2n", 0.0596, 0.5, 0.3385], ["Ag", "2n", 0.3641, 0.5, 0.8728], ["Zn", "2n", 0.418, 0.5, 0.3708]], "relaxed_in": "r²SCAN", "starting_structure": "a calculated one from the Alexandria database"}, "values": {"mean_charges_e": {"Ca": 1.38, "Ag": -0.87, "Zn": -0.6}, "charges_of_unlike_sites_e": {"Ag1": -0.68, "Ag2": -0.91, "Ag3": -0.92}, "mean_basin_volumes_Å3": {"Ca": 15.1, "Ag": 29.9, "Zn": 24.4}}, "ground_state": {"method": "r²SCAN", "program": "our DFT code", "energy_above_hull_meV_per_atom": 51, "magnetic_order": "none"}, "run_times": {"this_property": ["Our DFT code, r²SCAN single point with Bader charges (11 atoms, 336 k-points): 14 s on 16 vCPUs (AMD EPYC)."]}}